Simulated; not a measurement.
{"formula": "NaErP2S6", "space_group": "P-1", "property": "band gap under pressure", "method": {"name": "r²SCAN, from cells of slightly less and more volume with the shape and atoms relaxed, at 0 K", "program": "our DFT code", "known_error": "In our tests of r²SCAN on nine mostly stiff crystals without moments, the gap's dE/d ln V was on average 1.0 eV from the measured one and its dE/dP 7 meV per GPa, though a soft crystal's error per GPa can be many times that; none of those tests used our PAW files with 4f in the core."}, "notes": ["With 4f held in the core, the band edges are those of the other electrons, and the real crystal may have a 4f level between them.", "The remaining notes are on the crystal's structure and ground state.", "Er is calculated as trivalent, with its 4f electrons held in the core, so their moment and levels are left out. Its PAW file is pslibrary's, regenerated with an added f projector that was set by agreement with VASP.", "The gap in r²SCAN is usually too narrow, but the 4f levels that are left out, above all Pr's and Tb's, can really lie inside a wide gap, and make the real one narrower still."], "caution": "Some of these results are doubtful; see the notes after them.", "structure": {"cell": {"a": 6.901, "b": 7.11, "c": 9.154, "alpha": 86.94, "beta": 88.1, "gamma": 87.94}, "sites": [["Na", "2i", 0.032, 0.1039, 0.2235], ["Er", "2i", 0.4754, 0.6189, 0.2469], ["P", "2i", 0.1498, 0.5386, 0.5268], ["P", "2i", 0.4339, 0.8922, 0.9351], ["S", "2i", 0.1532, 0.5325, 0.7479], ["S", "2i", 0.1987, 0.7903, 0.4256], ["S", "2i", 0.2054, 0.7984, 0.0596], ["S", "2i", 0.3337, 0.3362, 0.4474], ["S", "2i", 0.3573, 0.3188, 0.0614], ["S", "2i", 0.3715, 0.0219, 0.7412]], "relaxed_in": "r²SCAN", "starting_structure": "a calculated one from the Materials Project"}, "values": {"gap_slope_with_pressure_meV_per_GPa": -15.0, "gap_slope_with_log_volume_eV": 0.44, "least_direct_gap_slope_with_log_volume_eV": null, "hydrostatic_bulk_modulus_GPa": 29.2}, "ground_state": {"method": "r²SCAN", "program": "our DFT code", "energy_above_hull_meV_per_atom": 0, "band_gap_eV": 2.92, "magnetic_order_without_4f_moments": "none"}, "notes_on_the_results": {"notes": ["With 2% less and more volume (steps of 0.02 in ln V), and the shape and atoms relaxed, the pressure changes by +0.62 and −0.55 GPa, which is a bulk modulus of 29.2 GPa. Each 1% of volume changes a by 0.40%, b by 0.32% and c by 0.29%, and the angles too.", "The r²SCAN gap changes by −10 meV when squeezed and by +8 meV when stretched, so dE/d ln V is 0.44 eV and dE/dP is −15.0 meV per GPa.", "The least direct gap changes by −17 meV when squeezed and by −2 meV when stretched. Those make no single slope. The squeezed side alone gives a dE/d ln V of 0.85 eV and the stretched side −0.08, and neither counts as a result.", "A slope of under 1 eV in the volume is within the method's error, so even its sign is unsure."]}, "run_times": {"this_property": ["Our DFT code, r²SCAN relaxation in a fixed cell, 11 runs (20 atoms, 96 k-points): from 28 s (4 steps) to 50 s (7 steps) on 16 vCPUs (AMD EPYC), summing to 7.2 min.", "Our DFT code, r²SCAN single point with band energies, 3 runs (20 atoms, 24 k-points, bands at 45 k-points): 10 to 14 s each on 16 vCPUs (AMD EPYC), summing to 37 s.", "Together these used 2.1 vCPU-hours."]}}